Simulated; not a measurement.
{"material": "AlN with B on 16.7% of the cation sites, with the dopants confined to every second basal plane, stress-free", "series": ["AlN with 8 B on cation sites, in a cell of 48 formula units, stress-free: the dopants' arrangement changes", "AlN with 8 X on cation sites, in a cell of 48 formula units, with the dopants confined to every second basal plane, stress-free: the element X changes", "AlN with n B on cation sites, in a cell of 48 formula units, with the dopants confined to every second basal plane, stress-free: the number n changes"], "method": "Plane-wave PAW DFT in our DFT code, with static nuclei, in a neutral periodic cell of 48 formula units, Al40B8N48. Structures were searched with the learned potential PET-MAD, which also proposed the steps, and relaxed on r²SCAN+rVV10's forces at the k-point (¼, ¼, ¼). Values in r²SCAN, PBEsol and LDA are each relaxed again in that functional, on its own lattice, and HSE06's are single points on the r²SCAN+rVV10 structures. Energies, gaps and charges are taken on four k-points that include Γ, after a search for lower electronic states, which also tries spin in the main method, and in the others if the gap is narrow. A gap is between the last filled and the first empty level there, a defect's included. The smooth cutoff is centred at 570 eV, or 510 eV in HSE06. The cell's size and c/a are free, and it keeps its hexagonal shape. VASP 6.6.1 repeated the r²SCAN+rVV10 points at (¼, ¼, ¼) and 600 eV. Coordinations are Hoppe's effective ones, with their weighted bond lengths. The dopants' and vacancies' sites aren't searched again in the reversed state, so it can differ in energy. Uniform reversal is a climbing elastic band on which the columns of atoms along c are held in step. The atoms are otherwise free. A barrier is its top over the starting state. That top wasn't tested for a second unstable direction, so a lower way may lie beside it. The polarisation is half the charge that a reversal moves along c, by Berry phases. Those phases, and the images' and the reversed state's energies, are at (¼, ¼, ¼). The steepest slope is the field along c at which the band's own path would run downhill throughout. Nothing is relaxed in a field, so it only estimates the intrinsic coercive field. Real films switch by nuclei and moving walls, at lower fields. The free path holds no atoms, and its barrier depends on the cell's size. It was searched with PET-MAD, on which its way between the saddles rests. The other methods have only the saddle that is highest in the main one.", "known_errors": ["The checks against measurements give mean differences, for r²SCAN+rVV10 unless another method is named. Our marks were set beforehand. A value's is in brackets, and changes between compositions or stresses have to be within 50% of their size, with 80% going the right way.", "The polarisation, against the remanent one of AlScN, AlBN, AlYN, AlGdN, GaScN and ZnMgO films: 7% off on 15 values (mark 10%); the changes are 37% off; 6 of 6 go the right way. This met our marks.", "The steepest slope of a uniform reversal's energy against its polarisation, in stress-free cells, against alloy films' coercive fields: 4.0 times as large on 9 values (mark 50%). This missed our marks. In clamped AlScN it's 6 times. Films switch by nuclei and moving walls.", "That slope's relative changes, against those of coercive fields: the changes are 39% off; 12 of 14 go the right way. This met our marks.", "Barriers have no measured values. Other dopants weren't checked, nor the effects of vacancies.", "VASP's r²SCAN+rVV10 differs by 1% on 6 barriers (of 228 meV per formula unit on average).", "In undoped crystals, on 24 barriers (of 409 meV per formula unit on average), the differences from the RPA are 3% for r²SCAN+rVV10, 4% for r²SCAN, 8% for PBEsol, 4% for LDA and 2% for HSE06.", "The free path is searched twice, the second time harder, and the lower sound one is kept. ", "Our DFT code warns that the Berry phases' mesh is coarse, but 2×2×4 k-points changed 7 polarisations by 0.2% at most.", "Another quasi-random arrangement of the dopants changed 12 uniform barriers by 4% on average, and 19 meV per formula unit at most."], "starting_state": {"r²SCAN+rVV10": {"a_A": 3.042, "c_A": 4.83, "c_over_a": 1.588, "mean_u": 0.3785, "least_and_most_buckling_of_a_column_A": [0.5, 0.87], "volume_per_cation_site_A3": 19.35, "by_element": {"Al": {"coordination": 4.0, "bond_A": 1.878, "bader_charge_e": 2.5}, "B": {"coordination": 3.5, "bond_A": 1.595, "bader_charge_e": 2.21}, "N": {"coordination": 3.4, "bond_A": 1.79, "bader_charge_e": -2.45}}}, "gap_eV": {"r²SCAN+rVV10": 4.17, "HSE06": 4.94}}, "uniform_reversal": {"by the layered hexagonal structure": {"motion": "Each buckled layer flattens, and buckles the other way.", "barrier_meV_per_formula_unit": {"r²SCAN+rVV10": 316.3, "r²SCAN": 320.3, "PBEsol": 287.8, "LDA": 293.0, "HSE06": 315.6, "r²SCAN+rVV10 in VASP": 315.2}, "polarisation_uC_per_cm2": {"r²SCAN+rVV10": 144.6, "r²SCAN": 144.3, "PBEsol": 143.6, "LDA": 146.0}, "reversed_state's_energy_meV_per_formula_unit": {"r²SCAN+rVV10": -0.1, "r²SCAN": -0.1, "PBEsol": -0.2, "LDA": -0.1}, "no_field": "In r²SCAN+rVV10, r²SCAN, PBEsol and LDA the band takes another way, or is too irregular for one.", "r²SCAN+rVV10": {"anions'_mean_travel_against_the_cations_A": 1.174, "effective_charge_of_an_anion_over_that_travel_e": -2.98, "images": {"charge_switched_uC_per_cm2": [0.0, 3.8, 7.7, 15.6, 28.3, 45.8, 67.6, 91.3, 114.3, 136.5, 154.3, 176.0, 199.0, 222.5, 243.6, 260.8, 273.4, 281.4, 285.4, 289.2], "energy_meV_per_formula_unit": [0.0, 17.4, 62.7, 118.1, 180.1, 239.9, 286.5, 311.2, 316.5, 313.7, 313.8, 316.4, 310.1, 284.6, 239.0, 180.6, 118.9, 63.2, 17.4, -0.1], "largest_force_left_eV_per_A": 0.06}}, "top": {"r²SCAN+rVV10": {"a_A": 3.19, "c_A": 4.28, "c_over_a": 1.342, "mean_u": 0.4755, "least_and_most_buckling_of_a_column_A": [0.09, 0.16], "volume_per_cation_site_A3": 18.86, "by_element": {"Al": {"coordination": 4.1, "bond_A": 1.908, "bader_charge_e": 2.52}, "B": {"coordination": 3.0, "bond_A": 1.536, "bader_charge_e": 2.23}, "N": {"coordination": 3.4, "bond_A": 1.786, "bader_charge_e": -2.47}}}, "gap_eV": {"r²SCAN+rVV10": 3.33, "HSE06": 4.09}}}}, "lowest_free_path_found": {"search": "PET-MAD relaxed 10 paths, towards 1 reversed state. The one that was kept, by its r²SCAN+rVV10 top, began as the route by the layered hexagonal structure, taken by single columns. It has 23 high summits in PET-MAD, of which r²SCAN+rVV10 refined 1.", "barrier_meV_per_formula_unit": {"r²SCAN+rVV10": 80.0, "r²SCAN": 72.9, "PBEsol": 82.9, "LDA": 87.2, "HSE06": 78.6, "r²SCAN+rVV10 in VASP": 79.8}, "r²SCAN+rVV10": {"barrier_eV_per_cell": 3.84, "barrier_over_the_lowest_uniform_one": 0.25, "columns_at_the_top": {"under a fifth of the way": 10, "on their way": 1, "over four fifths of the way": 13}}, "top": {"r²SCAN+rVV10": {"a_A": 3.056, "c_A": 4.927, "c_over_a": 1.612, "mean_u": 0.5204, "least_and_most_buckling_of_a_column_A": [-0.95, 0.89], "volume_per_cation_site_A3": 19.93, "by_element": {"Al": {"coordination": 3.9, "bond_A": 1.876, "bader_charge_e": 2.5}, "B": {"coordination": 3.0, "bond_A": 1.547, "bader_charge_e": 2.23}, "N": {"coordination": 3.2, "bond_A": 1.768, "bader_charge_e": -2.46}}}, "gap_eV": {"r²SCAN+rVV10": 4.16, "HSE06": 4.91}}}, "changes": {"from": "AlN with B on 16.7% of the cation sites, stress-free", "the barrier to uniform reversal by the layered hexagonal structure, in meV per formula unit": {"r²SCAN+rVV10": 16.7, "r²SCAN": 19.8, "PBEsol": 4.7, "LDA": 1.5, "HSE06": 14.0, "methods_agree_on_the_sign": "too close to tell"}, "the barrier on the lowest free path found, in meV per formula unit": {"r²SCAN+rVV10": -1.3, "r²SCAN": -4.8, "PBEsol": 3.8, "LDA": 4.3, "HSE06": 0.9, "methods_agree_on_the_sign": "no"}, "the polarisation that reverses by the layered hexagonal structure, in μC/cm²": {"r²SCAN+rVV10": 1.3, "r²SCAN": 1.3, "PBEsol": 1.4, "LDA": 1.5, "methods_agree_on_the_sign": "yes"}}, "r²SCAN+rVV10_structure_at_the_top_by_the_layered_hexagonal_structure": {"cell_A": [[9.569, 0.0, 0.0], [0.0, 11.049, 0.0], [0.0, 0.0, 8.561]], "fractional_positions": {"Al": "0.0178 0.9989 0.9793; 0.1706 0.2436 0.9688; 0.0017 0.1647 0.2256; 0.1687 0.4163 0.2197; 0.0152 0.9890 0.4692; 0.1637 0.2617 0.4834; 0.9984 0.1605 0.7257; 0.1639 0.4189 0.7326; 0.9911 0.4971 0.9793; 0.0125 0.6708 0.2289; 0.1867 0.9122 0.1919; 0.0077 0.5059 0.4722; 0.0002 0.6698 0.7199; 0.1852 0.9164 0.7545; 0.3288 0.1655 0.2626; 0.4900 0.4185 0.2272; 0.4954 0.2600 0.4690; 0.3360 0.1640 0.6880; 0.4927 0.4114 0.7241; 0.3394 0.4841 0.9686; 0.5227 0.7661 0.9748; 0.3416 0.6626 0.1807; 0.4945 0.9205 0.2384; 0.4908 0.7411 0.4788; 0.3409 0.6660 0.7700; 0.5039 0.9264 0.7145; 0.8233 0.2472 0.9746; 0.6617 0.1725 0.2300; 0.8265 0.4188 0.2263; 0.6707 0.9986 0.4566; 0.8323 0.2480 0.4779; 0.6606 0.1621 0.7231; 0.8281 0.4177 0.7259; 0.6572 0.5019 0.9704; 0.6712 0.6701 0.2277; 0.8401 0.9132 0.1998; 0.6541 0.5060 0.4824; 0.8404 0.7586 0.4646; 0.6751 0.6759 0.7238; 0.8399 0.9115 0.7458", "B": "0.1127 0.7272 0.9668; 0.1865 0.7315 0.4803; 0.3483 0.0333 0.9741; 0.4939 0.2442 0.9828; 0.3367 0.9461 0.4798; 0.3239 0.5058 0.4851; 0.6067 0.0359 0.0044; 0.8457 0.7470 0.9861", "N": "0.0161 0.9943 0.2167; 0.1669 0.2487 0.2054; 0.0028 0.1663 0.4657; 0.1850 0.4317 0.4663; 0.0127 0.9905 0.7096; 0.1651 0.2490 0.7242; 0.9909 0.1626 0.9629; 0.1580 0.4157 0.9637; 0.9983 0.5021 0.2216; 0.1681 0.7468 0.1204; 0.0404 0.6783 0.4648; 0.1999 0.8643 0.4593; 0.9962 0.5022 0.7074; 0.1647 0.7465 0.7902; 0.9746 0.6667 0.9615; 0.2131 0.9711 0.9650; 0.3315 0.9997 0.2686; 0.4950 0.2526 0.2329; 0.3260 0.1893 0.4710; 0.4717 0.4407 0.4678; 0.3315 0.9937 0.6510; 0.5036 0.2497 0.6900; 0.3589 0.1672 0.9585; 0.4991 0.3808 0.9622; 0.3288 0.4986 0.1953; 0.5029 0.7572 0.2101; 0.3154 0.6512 0.4617; 0.5004 0.9099 0.4647; 0.3295 0.5014 0.7296; 0.5012 0.7583 0.7213; 0.3970 0.6434 0.9683; 0.4840 0.9579 0.9673; 0.6627 0.0032 0.1886; 0.8317 0.2500 0.2111; 0.6661 0.1638 0.4584; 0.8264 0.4200 0.4660; 0.6755 0.9974 0.7408; 0.8282 0.2475 0.7188; 0.6318 0.1672 0.9731; 0.8260 0.4155 0.9636; 0.6577 0.5030 0.2051; 0.8430 0.7455 0.2358; 0.6643 0.6695 0.4639; 0.8370 0.9252 0.4476; 0.6583 0.5054 0.7252; 0.8406 0.7523 0.6840; 0.7017 0.6893 0.9657; 0.8729 0.8815 0.9754"}}, "run_times": ["one route's r²SCAN+rVV10 relaxations and elastic bands in our DFT code, with starts and steps from PET-MAD (96 atoms): 2,458 s on 8 vCPUs (AMD EPYC).", "a search for paths with PET-MAD, and its r²SCAN+rVV10 saddles in our DFT code, 2 runs (96 atoms): 3,989 to 12,437 s each on 8 vCPUs (AMD EPYC, Intel Xeon).", "r²SCAN+rVV10 single points in our DFT code, with a search for lower electronic states and Bader charges (96 atoms): 461 s on 8 vCPUs (AMD EPYC).", "the phases, bands and saddle relaxed again in r²SCAN, in our DFT code, with steps from PET-MAD (96 atoms): 585 s on 8 vCPUs (AMD EPYC).", "r²SCAN single points in our DFT code, with a search for lower electronic states (96 atoms): 120 s on 8 vCPUs (Intel Xeon).", "the phases, bands and saddle relaxed again in PBEsol, in our DFT code, with steps from PET-MAD (96 atoms): 1,216 s on 8 vCPUs (Intel Xeon).", "PBEsol single points in our DFT code, with a search for lower electronic states (96 atoms): 84 s on 8 vCPUs (Intel Xeon).", "the phases, bands and saddle relaxed again in LDA, in our DFT code, with steps from PET-MAD (96 atoms): 929 s on 8 vCPUs (Intel Xeon).", "LDA single points in our DFT code, with a search for lower electronic states (96 atoms): 81 s on 8 vCPUs (Intel Xeon).", "HSE06 single points in our DFT code, with a search for lower electronic states (96 atoms): 1,861 s on 16 vCPUs (Intel Xeon).", "r²SCAN+rVV10 single points in our DFT code, with a search for lower electronic states and Berry phases (96 atoms): 324 s on 8 vCPUs (Intel Xeon).", "r²SCAN single points in our DFT code, with a search for lower electronic states and Berry phases (96 atoms): 144 s on 8 vCPUs (AMD EPYC).", "PBEsol single points in our DFT code, with a search for lower electronic states and Berry phases (96 atoms): 113 s on 8 vCPUs (AMD EPYC).", "LDA single points in our DFT code, with a search for lower electronic states and Berry phases (96 atoms): 84 s on 8 vCPUs (AMD EPYC)."]}